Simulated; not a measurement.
{"series": "Ions by the loss of H from SiH₃₋ₙEtₙ, in the gas", "what_changes": "the number of H ligands that Et replaces, n", "about": "These values are gathered from the members' own records, and the series may have further members that aren't given here. A pair of members is compared in the methods that have both. The methods disagree on it if two put it in opposite orders, each by more than any stated margin, and it's otherwise too close to tell if one is within that margin. Signs are counted likewise. A percentage is null where the mean size is within the margin. Agreement between methods doesn't show that they're right.", "quantities": [{"quantity": "the threshold at 0 K of dissociative attachment, with the electron on what is lost, in eV", "methods_and_checks": ["A threshold is the least energy that an electron has to bring for the parts at rest, with no barrier or resonance calculated, and a negative one means that the step gives out energy. Single points in PySCF, in a triple-zeta basis with diffuse functions (quadruple zeta for CCSD(T)), on ωB97X-D3(BJ) structures, with a shared spin–orbit shift and, unless the value is vertical, zero-point energy. A member may never have been made. Each ion has the lowest form that any start reached. Other isomers weren't searched for, and may lie lower. Thresholds of attachment aren't checked against measurements."], "members": [{"member": "e⁻ + SiH3 → SiH2 + H⁻", "ωB97M-V": 2.05, "PBE0-D3(BJ)": 2.45, "r²SCAN-D4": 2.54, "B2GP-PLYP-D3(BJ)": 2.44, "CCSD(T)": 2.21}, {"member": "e⁻ + SiH2Et → SiHEt + H⁻", "ωB97M-V": 1.99, "PBE0-D3(BJ)": 2.35, "r²SCAN-D4": 2.41, "B2GP-PLYP-D3(BJ)": 2.42, "CCSD(T)": 2.17}, {"member": "e⁻ + SiHEt2 → SiEt2 + H⁻", "ωB97M-V": 1.91, "PBE0-D3(BJ)": 2.29, "r²SCAN-D4": 2.35, "B2GP-PLYP-D3(BJ)": 2.29, "CCSD(T)": 2.06}], "agreement": {"margin": 0.05, "all methods": {"on_each_member's_sign": {"agree": 3, "disagree": 0}, "on_each_pair's_order": {"agree": 2, "disagree": 0, "too_close_to_tell": 1}}, "PBE0-D3(BJ) against ωB97M-V": {"on_each_member's_sign": {"agree": 3, "disagree": 0}, "on_each_pair's_order": {"agree": 3, "disagree": 0}, "mean_difference": 0.38, "mean_absolute_difference_as_percent_of_the_mean_size": 19.2, "mean_absolute_difference_in_changes_between_members_as_percent_of_their_mean_size": 28.6}, "r²SCAN-D4 against ωB97M-V": {"on_each_member's_sign": {"agree": 3, "disagree": 0}, "on_each_pair's_order": {"agree": 3, "disagree": 0}, "mean_difference": 0.45, "mean_absolute_difference_as_percent_of_the_mean_size": 22.7, "mean_absolute_difference_in_changes_between_members_as_percent_of_their_mean_size": 50.0}, "B2GP-PLYP-D3(BJ) against ωB97M-V": {"on_each_member's_sign": {"agree": 3, "disagree": 0}, "on_each_pair's_order": {"agree": 2, "disagree": 0, "too_close_to_tell": 1}, "mean_difference": 0.4, "mean_absolute_difference_as_percent_of_the_mean_size": 20.2, "mean_absolute_difference_in_changes_between_members_as_percent_of_their_mean_size": 35.7}, "CCSD(T) against ωB97M-V": {"on_each_member's_sign": {"agree": 3, "disagree": 0}, "on_each_pair's_order": {"agree": 2, "disagree": 0, "too_close_to_tell": 1}, "mean_difference": 0.163, "mean_absolute_difference_as_percent_of_the_mean_size": 8.2, "mean_absolute_difference_in_changes_between_members_as_percent_of_their_mean_size": 21.4}}}, {"quantity": "the threshold at 0 K of dissociative ionisation, in eV", "methods_and_checks": ["A threshold is the least energy that an electron has to bring for the parts at rest, with no barrier or resonance calculated, and a negative one means that the step gives out energy. Single points in PySCF, in a triple-zeta basis with diffuse functions (quadruple zeta for CCSD(T)), on ωB97X-D3(BJ) structures, with a shared spin–orbit shift and, unless the value is vertical, zero-point energy. A member may never have been made. Each ion has the lowest form that any start reached. Other isomers weren't searched for, and may lie lower. The check that follows covers only the members that are marked as within it. On 16 measured thresholds of dissociative ionisation (of halomethanes, three hydrides and three carbonyls), ωB97M-V is off by a mean of 0.25 eV (2.1%), which passes the limit of 3% that was set beforehand, as do its trends."], "members": [{"member": "e⁻ + SiH3 → SiH2⁺ + H + 2 e⁻", "ωB97M-V": 11.86, "PBE0-D3(BJ)": 11.96, "r²SCAN-D4": 12.09, "B2GP-PLYP-D3(BJ)": 11.85, "CCSD(T)": 12.03}, {"member": "e⁻ + SiH2Et → SiHEt⁺ + H + 2 e⁻", "ωB97M-V": 10.81, "PBE0-D3(BJ)": 10.81, "r²SCAN-D4": 10.88, "B2GP-PLYP-D3(BJ)": 10.87, "CCSD(T)": 11.01}, {"member": "e⁻ + SiHEt2 → SiEt2⁺ + H + 2 e⁻", "ωB97M-V": 10.21, "PBE0-D3(BJ)": 10.18, "r²SCAN-D4": 10.25, "B2GP-PLYP-D3(BJ)": 10.26, "CCSD(T)": 10.42}], "agreement": {"margin": 0.05, "all methods": {"on_each_member's_sign": {"agree": 3, "disagree": 0}, "on_each_pair's_order": {"agree": 3, "disagree": 0}}, "PBE0-D3(BJ) against ωB97M-V": {"on_each_member's_sign": {"agree": 3, "disagree": 0}, "on_each_pair's_order": {"agree": 3, "disagree": 0}, "mean_difference": 0.0233, "mean_absolute_difference_as_percent_of_the_mean_size": 0.4, "mean_absolute_difference_in_changes_between_members_as_percent_of_their_mean_size": 7.9}, "r²SCAN-D4 against ωB97M-V": {"on_each_member's_sign": {"agree": 3, "disagree": 0}, "on_each_pair's_order": {"agree": 3, "disagree": 0}, "mean_difference": 0.113, "mean_absolute_difference_as_percent_of_the_mean_size": 1.0, "mean_absolute_difference_in_changes_between_members_as_percent_of_their_mean_size": 11.5}, "B2GP-PLYP-D3(BJ) against ωB97M-V": {"on_each_member's_sign": {"agree": 3, "disagree": 0}, "on_each_pair's_order": {"agree": 3, "disagree": 0}, "mean_difference": 0.0333, "mean_absolute_difference_as_percent_of_the_mean_size": 0.4, "mean_absolute_difference_in_changes_between_members_as_percent_of_their_mean_size": 4.2}, "CCSD(T) against ωB97M-V": {"on_each_member's_sign": {"agree": 3, "disagree": 0}, "on_each_pair's_order": {"agree": 3, "disagree": 0}, "mean_difference": 0.193, "mean_absolute_difference_as_percent_of_the_mean_size": 1.8, "mean_absolute_difference_in_changes_between_members_as_percent_of_their_mean_size": 2.4}}}, {"quantity": "the threshold at 0 K of dissociative attachment, with the electron on what remains, in eV", "methods_and_checks": ["A threshold is the least energy that an electron has to bring for the parts at rest, with no barrier or resonance calculated, and a negative one means that the step gives out energy. Single points in PySCF, in a triple-zeta basis with diffuse functions (quadruple zeta for CCSD(T)), on ωB97X-D3(BJ) structures, with a shared spin–orbit shift and, unless the value is vertical, zero-point energy. A member may never have been made. Each ion has the lowest form that any start reached. Other isomers weren't searched for, and may lie lower. Thresholds of attachment aren't checked against measurements."], "members": [{"member": "e⁻ + SiH3 → SiH2⁻ + H", "ωB97M-V": 1.84, "PBE0-D3(BJ)": 1.79, "r²SCAN-D4": 1.84, "B2GP-PLYP-D3(BJ)": 1.92, "CCSD(T)": 1.86}, {"member": "e⁻ + SiH2Et → SiHEt⁻ + H", "ωB97M-V": 2.08, "PBE0-D3(BJ)": 2.05, "r²SCAN-D4": 2.09, "B2GP-PLYP-D3(BJ)": 2.15, "CCSD(T)": 2.07}, {"member": "e⁻ + SiHEt2 → SiEt2⁻ + H", "ωB97M-V": 2.24, "PBE0-D3(BJ)": 2.23, "r²SCAN-D4": 2.26, "B2GP-PLYP-D3(BJ)": 2.29, "CCSD(T)": 2.22}], "agreement": {"margin": 0.05, "all methods": {"on_each_member's_sign": {"agree": 3, "disagree": 0}, "on_each_pair's_order": {"agree": 3, "disagree": 0}}, "PBE0-D3(BJ) against ωB97M-V": {"on_each_member's_sign": {"agree": 3, "disagree": 0}, "on_each_pair's_order": {"agree": 3, "disagree": 0}, "mean_difference": -0.03, "mean_absolute_difference_as_percent_of_the_mean_size": 1.5, "mean_absolute_difference_in_changes_between_members_as_percent_of_their_mean_size": 10.0}, "r²SCAN-D4 against ωB97M-V": {"on_each_member's_sign": {"agree": 3, "disagree": 0}, "on_each_pair's_order": {"agree": 3, "disagree": 0}, "mean_difference": 0.01, "mean_absolute_difference_as_percent_of_the_mean_size": 0.5, "mean_absolute_difference_in_changes_between_members_as_percent_of_their_mean_size": 5.0}, "B2GP-PLYP-D3(BJ) against ωB97M-V": {"on_each_member's_sign": {"agree": 3, "disagree": 0}, "on_each_pair's_order": {"agree": 3, "disagree": 0}, "mean_difference": 0.0667, "mean_absolute_difference_as_percent_of_the_mean_size": 3.2, "mean_absolute_difference_in_changes_between_members_as_percent_of_their_mean_size": 7.5}, "CCSD(T) against ωB97M-V": {"on_each_member's_sign": {"agree": 3, "disagree": 0}, "on_each_pair's_order": {"agree": 3, "disagree": 0}, "mean_difference": -0.00333, "mean_absolute_difference_as_percent_of_the_mean_size": 0.8, "mean_absolute_difference_in_changes_between_members_as_percent_of_their_mean_size": 10.0}}}]}